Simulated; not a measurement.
{"formula": "Ba2Pd2Zn", "space_group": "Immm", "property": "electric field gradients and quadrupole couplings", "method": {"name": "r²SCAN", "program": "our DFT code", "known_error": "In our tests on 74 crystals, 83 quadrupole couplings of various elements lay typically 10% from the measured ones, and within 25% four times in five, though small ones can be far off."}, "notes": ["The gradients are for atoms at rest. Vzz is the tensor's principal value of largest size. A coupling is the size of eQVzz/h, for the isotope's tabulated quadrupole moment Q (Stone, IAEA, INDC(NDS)-0833, 2021).", "The gradient at Pd is what is left of large parts that cancel. In our repeats of gradients over 0.3 × 10²¹ V/m² that passed our other checks, our DFT code's and VASP's sizes differed by over a quarter at 3 of 36 sites of Pd and 12 of 55 of Pt."], "caution": "Some of these results are doubtful; see the notes after them.", "values": {"sites": {"Ba": {"Vzz_1e21_V_per_m2": 7.9, "asymmetry": 0.7, "isotope": "137Ba", "quadrupole_coupling_size_MHz": 45.1, "highest_NQR_line_MHz": 24.3}, "Pd": {"Vzz_1e21_V_per_m2": 10.5, "asymmetry": 0.7, "isotope": "105Pd", "quadrupole_coupling_size_MHz": 167, "highest_NQR_line_MHz": 46.4}, "Zn": {"Vzz_1e21_V_per_m2": 7.31, "asymmetry": 0.89, "Vzz_axis": "along c", "isotope": "67Zn", "quadrupole_coupling_size_MHz": 21.6, "highest_NQR_line_MHz": 5.81}}}, "structure": {"cell": {"a": 4.542, "b": 5.991, "c": 9.802}, "sites": [["Ba", "4i", 0, 0, 0.3101], ["Pd", "4g", 0, 0.2326, 0], ["Zn", "2b", 0, 0.5, 0.5]], "relaxed_in": "r²SCAN", "starting_structure": "a calculated one, made by putting other elements into a structure from the Materials Project or the Crystallography Open Database and relaxing it with the learned potential PET-OMat"}, "ground_state": {"method": "r²SCAN", "program": "our DFT code", "energy_above_hull_meV_per_atom": 41, "magnetic_order": "none"}, "notes_on_the_results": {"notes": ["At Ba and Pd, a coarser mesh of k-points may change the gradient by up to a quarter, or by 0.04 × 10²¹ V/m² where it is small.", "Where the asymmetry is near 1, Vzz's sign and axis say little."]}, "run_times": {"this_property": ["Our DFT code, r²SCAN single point with electric field gradients (5 atoms, 3,456 k-points): 16 s on 16 vCPUs (AMD EPYC).", "Our DFT code, r²SCAN single point with electric field gradients (5 atoms, 1,568 k-points): 26 s on 4 vCPUs (AMD EPYC).", "Together these used 6.0 vCPU-minutes."]}}